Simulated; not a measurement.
{"formula": "ScS", "space_group": "P6_3/mmc", "property": "relaxed structure and formation energy", "method": {"name": "r²SCAN", "program": "dft", "known_error": "On compounds other than oxides and halides in our tests, it missed measured formation enthalpies by 0.06 eV per atom and volumes by 1.6% on average. Its competing phases and elements may have used any of our builds. Put on one zero, their energies agreed within 0.13 meV per atom in nine of ten, but about one magnetic run in fifty ended in another state."}, "notes": ["A learned potential took the relaxation's first steps, and DFT finished it. No distortion of lower symmetry was looked for, except any that an order of spins or orbitals brings, so the crystal may be unstable against one.", "The hull is built from a list of measured and predicted phases of these elements, in the same method. Most of those were relaxed by a learned potential and then loosely by DFT, which in a few left the potential's cell as it was.", "In our tests the cohesive energies of 22 transition metals missed by 0.4 eV per atom on average, and a compound carries its elements' errors in proportion.", "The states at the Fermi level are averaged over about 0.1 eV.", "The formation energy is relative to hcp Sc (ferromagnetic in r²SCAN, unlike the real metal; the moments lower that metal by about 40 meV per Sc atom) and orthorhombic S₈."], "caution": "Some of these results are doubtful; see the notes after them.", "structure": {"cell": {"a": 3.585, "c": 6.422}, "sites": [["Sc", "2c", "1/3", "2/3", 0.25], ["S", "2a", 0, 0, 0]], "relaxed_in": "r²SCAN", "before_relaxation": {"source": "a calculated one from the Open Quantum Materials Database", "space_group": "P6_3/mmc", "cell": {"a": 3.586, "c": 6.413}, "sites": [["Sc", "2c", "1/3", "2/3", 0.25], ["S", "2a", 0, 0, 0]]}}, "values": {"formation_energy_eV_per_atom": -2.023, "energy_above_hull_meV_per_atom": 100, "cohesive_energy_eV_per_atom": 5.51, "band_gap_eV": 0.0, "states_at_fermi_level_per_eV_per_atom": 0.43, "unenhanced_sommerfeld_coefficient_mJ_per_K2_per_mol_of_atoms": 1.01, "density_g_per_cm3": 3.58, "volume_Å3_per_atom": 17.87, "magnetic_order": "none", "dimensions_of_bonding": 3, "is_polar": false, "nearest_neighbours_Å": {"Sc–S": 2.62}, "neighbours": {"Sc": "6 S at 2.62 Å and 6 Sc at 3.59 Å [ScS₆ trigonal prism]", "S": "6 Sc at 2.62 Å"}, "lowest_mixture_of_other_formulas": [{"formula": "Sc5S6", "space_group": "C2/m", "share_of_atoms": 0.5, "formation_energy_eV_per_atom": -2.213, "structure_is_from": "Alexandria"}, {"formula": "Sc6S5", "space_group": "C2/m", "share_of_atoms": 0.5, "formation_energy_eV_per_atom": -1.926, "structure_is_from": "Alexandria"}], "energy_above_that_mixture_meV_per_atom": 46}, "measured": ["Measured on ScS (Fm-3m): Sommerfeld coefficient 2.58 mJ/(K² mol of atoms) (below 9 K, from the specific heat, on a polycrystal).", "Measured on ScS (Fm-3m): band gap 0 eV (a metal, no gap).", "Measured on ScS (Fm-3m): band gap 0 eV (metallic, no gap).", "Measured on ScS (NaCl type, Fm-3m): density 3.66 g/cm³ (298 K).", "Measured on ScS (Fm-3m): density 3.66 g/cm³ (x-ray).", "Measured on ScS (Fm-3m): density 3.59 g/cm³ (pycnometry).", "Measured on ScS (NaCl type, Fm-3m): formation enthalpy -413 kJ/mol (298 K).", "Measured on ScS (Fm-3m): formation enthalpy -413 kJ/mol (powder, 298 K, mass-loss Knudsen effusion).", "Measured on ScS (Fm-3m): volume 17.23 Å³/atom (diffraction)."], "notes_on_the_results": {"notes": ["Through its 6 S, Sc shares edges with 12 Sc, and corners with 6 Sc (Sc–S–Sc 180°).", "The crystal lies 100 meV per atom above another structure of this formula, one built by analogy with a form of ScTe, in space group P6_3/mmc too but with its atoms arranged differently. That structure has a formation energy of −2.123 eV per atom and 17.8 Å³ per atom, and is listed with 8 atoms in its primitive cell. On its own mesh of k-points, that structure's gap is zero in r²SCAN.", "Another structure of this formula, one from the Materials Project in space group Fm-3m, lies 85 meV per atom below the crystal.", "No lower state came from starting with parallel or opposed spins. The first, coarse run had moments, which died in the relaxation."]}, "run_times": {"relaxation_and_ground_state": ["The learned potential PET-MAD, first guess at the structure, which DFT may not use (4 atoms): 11 s on 4 vCPUs (AMD EPYC).", "r²SCAN single point, 9 runs: from 4 s (4 atoms, 600 k-points, spin-polarised, light settings) to 13 s (8 atoms, 300 k-points, spin-polarised, light settings) on 4 vCPUs (AMD EPYC), summing to 69 s.", "r²SCAN single point (8 atoms, 300 k-points, spin-polarised, light settings): 6 s on 16 vCPUs (AMD EPYC).", "r²SCAN relaxation, 2 runs (4 atoms, 726 k-points, spin-polarised, 5 steps): 14 to 15 s each on 4 vCPUs (AMD EPYC).", "r²SCAN relaxation (4 atoms, 3,971 k-points, 4 steps): 8 s on 16 vCPUs (AMD EPYC).", "r²SCAN single point with band energies (4 atoms, 726 k-points, bands at 222 k-points): 6 s on 4 vCPUs (AMD EPYC).", "Together these used 11 vCPU-minutes."]}}